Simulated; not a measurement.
{"formula": "Mg3TeO6", "space_group": "R3", "property": "point defect", "of": {"defect": "Cl on O's site", "site": ["O", "9b", 0.0451, 0.372, 0.2761]}, "method": {"name": "HSE06 supercell at one k-point, with the atoms held where r²SCAN left them after a search in PBEsol, and corrected for its size", "program": "VASP 6.6.1, with our DFT code for the band gap and the permittivities, and pydefect 0.10.1 for the correction"}, "notes": ["Charges from +1 to −1 were calculated, in a supercell of 80 atoms whose images lie 10.3 Å apart. There, at one mean-value k-point, away from Γ, VASP relaxed twelve defect structures with PBEsol, and then, with r²SCAN, the best at each charge that the defect held. A relaxation stops, often at its first step in the second functional, once it is predicted to gain under 4 meV more in the first or 8 meV in the second, and that gain is counted. One that runs out of steps may have up to 50 meV left. The size correction (after Kumagai and Oba) uses a static permittivity of 8.3 to 10.4 by axis. Of two sites it is on the one that is lowest at a charge of +1, by 0.13 eV in PBEsol. Its other charges were started only there, and on another site its levels may differ.", "VASP then ran HSE06 on three of the defect's structures and on the perfect cell, with the atoms held. Those are the states that were stable in r²SCAN or might become so, and the hybrid hasn't tested any other charge. The valence-band top is the perfect cell's highest level, moved by r²SCAN's step from its k-point to the true top, and the gap of 5.0 eV is HSE06's by our DFT code. These values leave out spin–orbit coupling, which hardly changes the ground state's gap.", "Only the nearest neighbours are listed, so longer bonds may be left out.", "The remaining notes are on the crystal's structure and ground state.", "The gap in r²SCAN is typically 20 to 30% too narrow, by our tests."], "caution": "Some of these results are doubtful; see the notes after them.", "values": {"host_band_gap_eV": 5.04, "stable_charges": [1, 0, -1], "transition_levels": [{"charges": "+1/0", "above_valence_band_eV": 4.0, "below_conduction_band_eV": 1.04}, {"charges": "0/-1", "above_valence_band_eV": 4.15, "below_conduction_band_eV": 0.89}]}, "structure": {"cell": {"a": 5.146, "c": 13.839}, "sites": [["Mg", "3a", 0, 0, 0], ["Mg", "3a", 0, 0, 0.2104], ["Mg", "3a", 0, 0, 0.4938], ["Te", "3a", 0, 0, 0.6991], ["O", "9b", 0.0352, 0.6983, 0.7698], ["O", "9b", 0.0451, 0.372, 0.2761]], "relaxed_in": "r²SCAN", "starting_structure": "a calculated one from the Open Quantum Materials Database"}, "ground_state": {"method": "r²SCAN", "program": "our DFT code", "energy_above_hull_meV_per_atom": 10, "magnetic_order": "none"}, "notes_on_the_results": {"notes": ["As the Fermi level rises through the gap, the defect's charge goes from +1 to 0, then −1. (+1/0) lies 4.00 eV above the valence-band top and 1.04 eV below the conduction-band bottom. (0/−1) lies 4.15 eV above the valence-band top and 0.89 eV below the conduction-band bottom.", "Counting from the valence-band top, the study from r²SCAN's energies, in the same gap, has (+1/0) at 4.02 eV; (0/−1) at 4.24 eV.", "At a charge of +1, it has 3 Mg at 2.26 to 2.44 Å, 1 Te at 2.46 Å and 1 O at 2.76 Å, where O had 1 Te at 1.95 Å and 3 Mg at 2.02 to 2.19 Å, and lies 0.3 Å off the site. At a charge of 0, with one unpaired electron and 82% of the atoms' spin on four O and one Te, it has 3 Mg at 2.22 to 2.40 Å and 1 Te at 2.60 Å, where O had 1 Te at 1.95 Å and 3 Mg at 2.02 to 2.19 Å, and lies 0.4 Å off the site. At a charge of −1, it has 3 Mg at 2.23 to 2.38 Å and 1 Te at 2.63 Å, where O had 1 Te at 1.95 Å and 3 Mg at 2.02 to 2.19 Å, and lies 0.5 Å off the site.", "The charge 0 is stable by only 0.08 eV, which is within this method's error, so it may not be stable at all. HSE06 often makes so wide a gap too narrow, by a few tenths of an eV or, in the widest, by over 2 eV, so levels may lie further from one edge or both than is given, and one just inside the true gap may be missed.", "The remaining notes are on the crystal's structure and ground state.", "The crystal lies 10 meV per atom above another structure of this formula, one from the Materials Project in space group R-3."], "on_the_method": {"known_error": "Twenty donors' levels were 0.13 eV from measured ones on average, but the eight deeper than 0.1 eV were 0.3 off and the worst 1.2."}}, "run_times": {"this_property": ["Our DFT code, r²SCAN single point (10 atoms, 98 k-points): 8 s on 4 vCPUs (Intel Xeon).", "Our DFT code, HSE06 single point with band energies (10 atoms, 4×4×4 k-mesh, bands at 2 k-points): 26 s on 16 vCPUs (Intel Xeon).", "Our DFT code, r²SCAN single point with band energies (10 atoms, 6×6×6 k-mesh, bands at 4 k-points): 10 s on 4 vCPUs (Intel Xeon).", "Our DFT code, r²SCAN DFPT Γ-point phonons, permittivity and Born charges with their ground state (10 atoms, 98 k-points, further k-points of its own for the field's response): 26 s on 16 vCPUs (Intel Xeon).", "pydefect, finite-size charge corrections, 13 runs: 2 to 3 s each on 4 vCPUs, summing to 34 s.", "Its runs, timed or not, include those on the perfect crystal, and the semilocal search for the defect's structures."]}}